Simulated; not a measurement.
{"formula": "Ti5CuSb3", "space_group": "P6_3/mcm", "property": "orbital make-up of the electronic states", "method": {"name": "r²SCAN, with Löwdin's projections of the states", "program": "our DFT code", "known_error": "In our tests on 61 crystals, our DFT code and VASP agreed within 0.05 eV on a centre and 1 point on a share nine times in ten, but another choice of orbitals often changes a share by 10 to 60% of itself, and typically moves a centre by 0.1 eV, or by 0.3 for an early metal's d and 0.7 for a metal's p."}, "notes": ["Our DFT code projects the states on free atoms' orbitals, made orthogonal by Löwdin's method, and our own script averages over energy, so counts and shares are approximate.", "A shell's centre is the mean energy of the middle 80% of its filled states, over all its element's atoms, and its marks are the means around their 10% and 90% points. Its count includes its share of the bonds, so a formally empty shell has one too.", "Energies are from the Fermi level, and states are counted down to −12 eV, or −17 for Ti 3d, Sb 5s and Sb 5p. A shell may have gaps between its marks, so its centre is a mean and needn't be a level. Weight in a distant band can pull a mark far out, and the centre too.", "Densities of states are of both spins, and are converged to about 5%, except beside narrow peaks and in dips. Those at the Fermi level are averaged over about 0.1 eV, so beside a steep edge they take in its tail.", "The rest of the states lies in shells that aren't named, such as most elements' outer s, or in no orbital, as between the atoms. Most metals' empty p shells aren't projected on, so their neighbours' counts and shares take in part of that weight.", "These states are calculated without spin–orbit coupling, which would split Sb 5p."], "values": {"filled_shells": {"Ti 3d": {"electrons_per_atom": 3.1, "centre_eV": -1.68, "lower_mark_eV": -4.8, "upper_mark_eV": -0.3}, "Cu 3d": {"electrons_per_atom": 9.6, "centre_eV": -3.39, "lower_mark_eV": -4.2, "upper_mark_eV": -2.2}, "Sb 5s": {"electrons_per_atom": 1.5, "centre_eV": -10.52, "lower_mark_eV": -11.6, "upper_mark_eV": -7.3}, "Sb 5p": {"electrons_per_atom": 3.7, "centre_eV": -3.96, "lower_mark_eV": -6.0, "upper_mark_eV": -2.0}}, "states_at_the_fermi_level_per_eV_per_atom": 0.53, "mean_states_per_eV_per_atom_in_ranges_from_the_fermi_level": {"−1.5 to 0 eV": 0.76, "−0.3 to 0 eV": 0.71, "0 to 0.3 eV": 0.54, "0 to 1.5 eV": 0.95}, "shares_at_the_fermi_level_percent": {"Ti 3d": 84, "Sb 5p": 4, "Cu 3d": 3, "the rest": 9}, "states_at_the_fermi_level_per_eV_per_atom_of_its_element": {"Ti 3d": 0.8, "Cu 3d": 0.15, "Sb 5s": 0.005, "Sb 5p": 0.057}}, "structure": {"cell": {"a": 8.145, "c": 5.476}, "sites": [["Ti", "4d", "1/3", "2/3", 0], ["Ti", "6g", 0.2671, 0, 0.25], ["Cu", "2b", 0, 0, 0], ["Sb", "6g", 0.617, 0, 0.25]], "relaxed_in": "r²SCAN", "starting_structure": "a calculated one from the Materials Project"}, "ground_state": {"method": "r²SCAN", "program": "our DFT code", "energy_above_hull_meV_per_atom": 0, "magnetic_order": "none"}, "notes_on_the_results": {"notes": ["Within 1.5 eV of the Fermi level the density of states, per eV and atom and averaged over about 0.1 eV, is highest (1.73) at +1.25 eV. Within 1.5 eV of the Fermi level it is lowest (0.31) at −1.40 eV."]}, "run_times": {"this_property": ["Our DFT code, r²SCAN single point with density of states (18 atoms, 175 k-points, 1,200-point k-mesh for the density of states): 27 s on 16 vCPUs (AMD EPYC)."]}}